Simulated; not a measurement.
{"formula": "MnRh3", "space_group": "Pm-3m", "property": "orbital make-up of the electronic states", "method": {"name": "r²SCAN, with Löwdin's projections of the states", "program": "our DFT code", "known_error": "In our tests on 61 crystals, our DFT code and VASP agreed within 0.05 eV on a centre and 1 point on a share nine times in ten, but another choice of orbitals often changes a share by 10 to 60% of itself, and typically moves a centre by 0.1 eV, or by 0.3 for an early metal's d and 0.7 for a metal's p."}, "notes": ["Our DFT code projects the states on free atoms' orbitals, made orthogonal by Löwdin's method, and our own script averages over energy, so counts and shares are approximate.", "A shell's centre is the mean energy of the middle 80% of its filled states, over all its element's atoms, and its marks are the means around their 10% and 90% points. Its count includes its share of the bonds, so a formally empty shell has one too.", "Energies are from the Fermi level, and states are counted down to −12 eV. A shell may have gaps between its marks, so its centre is a mean and needn't be a level. Weight in a distant band can pull a mark far out, and the centre too.", "Densities of states are of both spins, and are converged to about 5%, except beside narrow peaks and in dips. Those at the Fermi level are averaged over about 0.1 eV, so beside a steep edge they take in its tail.", "The rest of the states lies in shells that aren't named, such as most elements' outer s, or in no orbital, as between the atoms. Most metals' empty p shells aren't projected on, so their neighbours' counts and shares take in part of that weight.", "The remaining notes are on the crystal's structure and ground state.", "r²SCAN can give a metal moments that are too large, or that the real one lacks, and can choose the wrong order."], "caution": "The crystal's structure or ground state is in some doubt; see the notes after the results.", "values": {"filled_shells": {"Mn 3d": {"electrons_per_atom": 5.5, "centre_eV": -2.75, "lower_mark_eV": -4.9, "upper_mark_eV": -0.7}, "Rh 4d": {"electrons_per_atom": 8.3, "centre_eV": -2.78, "lower_mark_eV": -5.0, "upper_mark_eV": -0.6}}, "states_at_the_fermi_level_per_eV_per_atom": 1.02, "mean_states_per_eV_per_atom_in_ranges_from_the_fermi_level": {"−1.5 to 0 eV": 1.48, "−0.3 to 0 eV": 1.24, "0 to 0.3 eV": 0.84, "0 to 1.5 eV": 0.77}, "shares_at_the_fermi_level_percent": {"Rh 4d": 79, "Mn 3d": 13, "the rest": 9}, "states_at_the_fermi_level_per_eV_per_atom_of_its_element": {"Mn 3d": 0.51, "Rh 4d": 1.07}}, "structure": {"cell": {"a": 3.8}, "sites": [["Mn", "1a", 0, 0, 0], ["Rh", "3c", 0, 0.5, 0.5]], "relaxed_in": "r²SCAN", "starting_structure": "a calculated one, made by putting other elements into a structure from the Materials Project or the Crystallography Open Database and relaxing it with the learned potential PET-OMat"}, "ground_state": {"method": "r²SCAN", "program": "our DFT code", "energy_above_hull_meV_per_atom": 6, "magnetic_order": "antiferromagnetic"}, "notes_on_the_results": {"notes": ["Within 1.5 eV of the Fermi level the density of states, per eV and atom and averaged over about 0.1 eV, is highest (1.82) at −1.05 eV. Within 1.5 eV of the Fermi level it is lowest (0.25) at the upper end of that range.", "The remaining notes are on the crystal's structure and ground state.", "In its magnetic order, a distortion strains the crystal by up to 0.6%, which is averaged out in the structure that is given."]}, "run_times": {"this_property": ["Our DFT code, r²SCAN single point with density of states (8 atoms, 405 k-points, 2,601-point k-mesh for the density of states, spin-polarised): 14 s on 16 vCPUs (AMD EPYC)."]}}